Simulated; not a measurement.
{"formula": "AgCuAl2S4", "space_group": "I-42m", "property": "relaxed structure and formation energy", "method": {"name": "r²SCAN", "program": "dft", "known_error": "On compounds other than oxides and halides in our tests, it missed measured formation enthalpies by 0.06 eV per atom and volumes by 1.6% on average. Its competing phases and elements may have used one too. Put on one zero, their energies agreed within 0.13 meV per atom in nine of ten, but about one magnetic run in fifty ended in another state."}, "notes": ["A learned potential took the relaxation's first steps, and DFT finished it. No distortion of lower symmetry was looked for, except any that an order of spins or orbitals brings, so the crystal may be unstable against one.", "The hull is built from a list of measured and predicted phases of these elements, in the same method. Most of those were relaxed by a learned potential and then loosely by DFT, which in a few left the potential's cell as it was.", "In our tests the cohesive energies of 22 transition metals missed by 0.4 eV per atom on average, and a compound carries its elements' errors in proportion.", "The formation energy is relative to fcc Ag, fcc Cu, fcc Al and orthorhombic S₈.", "Our list of phases has no other structure of this formula, so none was compared.", "r²SCAN puts Cu's and Ag's filled d levels too high, so such a compound's gap is typically 0.6 to 1.1 eV too narrow, and can close."], "values": {"formation_energy_eV_per_atom": -0.903, "energy_above_hull_meV_per_atom": 39, "cohesive_energy_eV_per_atom": 4.12, "band_gap_eV": 1.82, "gap_is_direct": true, "least_direct_gap_eV": 1.82, "density_g_per_cm3": 3.73, "volume_Å3_per_atom": 19.7, "magnetic_order": "none", "dimensions_of_bonding": 3, "is_polar": false, "nearest_neighbours_Å": {"Al–S": 2.28, "Cu–S": 2.31, "Ag–S": 2.51}, "neighbours": {"Ag": "4 S at 2.51 Å [AgS₄ tetrahedron]", "Cu": "4 S at 2.31 Å [CuS₄ tetrahedron, angles 98 to 115°]", "Al": "4 S at 2.28 Å [AlS₄ tetrahedron]", "S": "2 Al at 2.28 Å, 1 Cu at 2.31 Å and 1 Ag at 2.51 Å"}, "shortest_distances_of_other_pairs_Å": {"Ag–Cu": 3.75, "Al–Al": 3.75, "Ag–Al": 3.86, "Cu–Al": 3.86}, "lowest_mixture_of_other_formulas": [{"formula": "AgAlS2", "space_group": "I-42d", "share_of_atoms": 0.5, "formation_energy_eV_per_atom": -0.913, "structure_is_from": "the Materials Project"}, {"formula": "CuAlS2", "space_group": "I-42d", "share_of_atoms": 0.5, "formation_energy_eV_per_atom": -0.971, "structure_is_from": "the Materials Project"}], "energy_above_that_mixture_meV_per_atom": 39}, "structure": {"cell": {"a": 5.307, "c": 11.192}, "sites": [["Ag", "2a", 0, 0, 0], ["Cu", "2b", 0, 0, 0.5], ["Al", "4d", 0, 0.5, 0.25], ["S", "8i", 0.2329, 0.2329, 0.3651]], "relaxed_in": "r²SCAN", "before_relaxation": {"source": "a calculated one from the Alexandria database", "space_group": "I-42m", "cell": {"a": 5.345, "c": 11.266}, "sites": [["Ag", "2a", 0, 0, 0], ["Cu", "2b", 0, 0, 0.5], ["Al", "4d", 0, 0.5, 0.25], ["S", "8i", 0.2329, 0.2329, 0.3652]]}}, "notes_on_the_results": {"notes": ["Through its 4 S, Ag shares corners with 4 Cu and 8 Al. Through its 4 S, Cu shares corners with 4 Ag and 8 Al. Through its 4 S, Al shares corners with 4 Ag, 4 Cu and 4 Al (Al–S–Al 111°).", "No moments survive from a start with parallel spins.", "The band gap is direct, at Γ."]}, "run_times": {"relaxation_and_ground_state": ["The learned potential PET-MAD, first guess at the structure, which DFT may not use (8 atoms): 13 s on 4 vCPUs (AMD EPYC).", "r²SCAN single point, 2 runs (8 atoms): 5 s (75 k-points, spin-polarised) and 9 s (245 k-points) on 4 vCPUs (AMD EPYC).", "r²SCAN relaxation (8 atoms, 75 k-points, 5 steps): 5 s on 4 vCPUs (AMD EPYC).", "r²SCAN single point with band energies, 2 runs (8 atoms, 75 k-points): 6 s (bands at 3 k-points) and 10 s (bands at 61 k-points) on 4 vCPUs (AMD EPYC).", "Together these used 3.2 vCPU-minutes."]}}